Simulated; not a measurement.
{"material": "amorphous Si₆₀Y₄₀ oxide", "family": "silicate, aluminate and oxynitride glasses", "design": {"Al": 0, "Mg": 0, "Sr": 0, "La": 0, "Y": 40, "Sc": 0, "Ta": 0, "Ti": 0, "nitrogen": 0}, "nominal_atomic_percent": {"Si": 21.43, "Y": 14.29, "O": 64.29}, "method": "A learned potential (a NEP fitted to r²SCAN) cooled 16 melts of about 401 atoms from 3880 K at 7 K/ps in LAMMPS. Anions were kept from pairing in the melts, and any percentage of N in the name is of the anions. The densities and neighbours are the potential's, at 300 K, over the 16 that stayed amorphous. The mean coordination counts the anions around a cation, which lie within 2.1 Å of Si and 3 Å of Y. The neighbours are counted in the same way. The rest are means over small cells, which the potential quenched faster. r²SCAN in the DFT code relaxed the atoms without spin, in a cell whose volume the potential had set, and HSE06 was run on the result. A gap lies between a cell's highest filled and lowest empty levels at Γ, so tail and defect states count. The formation energy is from the elements' crystals and O₂ and N₂ molecules, with no correction. The quench is many orders of magnitude faster than any real melt's, and the glass has no hydrogen or pores, so a deposited film may be denser or lighter. This composition may crystallise or unmix when it is really melted.", "check_against_measurements": {"summary": "This method's density was compared with 56 measurements on bulk silicate, aluminate and oxynitride glasses, of which 23 were new after the potential's last refit. It was 4% low on average and 11% low at worst, in the only glass with Ta, and a change between two glasses was off by 3.7% (root mean square). Only one glass had Ti, and every one with nitrogen also had Mg, Sr, Sc, Y or La. The number density is the same quantity over the known mean mass, so it has the same errors. No deposited film was compared, and nor was any gap, formation energy or coordination number.", "properties": {"density": {"bar": "met", "least_change_taken_as_resolved": "8%"}, "number density": {"bar": "met", "least_change_taken_as_resolved": "8%"}}}, "density_g_per_cm3": {"mean": 3.482, "standard_error": 0.011}, "atoms_per_nm3": {"mean": 72.298, "standard_error": 0.232}, "mean_coordination": {"mean": 5.013, "standard_error": 0.011}, "formation_energy_ev_per_atom": {"mean": -3.264, "standard_error": 0.006}, "r2scan_gap_ev": {"mean": 4.715, "standard_error": 0.066}, "hse06_gap_ev": {"mean": 5.788, "standard_error": 0.066}, "each_glass_density_g_per_cm3": [3.505, 3.482, 3.539, 3.48, 3.426, 3.544, 3.532, 3.505, 3.422, 3.458, 3.49, 3.547, 3.402, 3.434, 3.496, 3.459], "neighbours": {"Si": {"O": {"number": 4.007, "distance_angstrom": 1.634}}, "Y": {"O": {"number": 6.522, "distance_angstrom": 2.368}}}, "small_cells": {"asked": 6, "relaxed": 6, "with_hse06": 6, "whose_relaxation_ended_early": 0, "with_crystalline_order": 0}, "run_times": ["a learned potential's quench at 7 K/ps in LAMMPS, 4 melts to a run, 4 runs (398 to 403 atoms): 4,068 to 4,101 s each on 4 vCPUs (AMD EPYC).", "a learned potential's quench of 6 small cells in LAMMPS (81 atoms): 244 s on 4 vCPUs (AMD EPYC).", "r²SCAN relaxation, 6 runs (81 to 84 atoms): 30 to 94 s each on 16 vCPUs (Intel Xeon).", "r²SCAN single point, 6 runs (81 to 84 atoms): 11 to 18 s each on 16 vCPUs (Intel Xeon).", "HSE06 single point, 6 runs (81 to 84 atoms): 16 to 51 s each on 16 vCPUs (Intel Xeon)."]}